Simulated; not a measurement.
{"step": "CN* → C* + N*", "covered_by": "CH3C*, 5 in the cell, or 5.0 a nm²", "face": "Rh(111)", "about": "Part of a network of reactions for the thermal atomic layer deposition of Rh on itself. The slab was cut from the crystal at rev-vdW-DF2's lattice (a = 3.811 Å), and is 6.6 Å thick, with its lowest 50% of atoms held. In rev-vdW-DF2's tests of this slab with Cl, CO and an adatom, a finer k-mesh than the energies' moved an energy of adsorption by up to 0.01 eV (0.6%), a wider cell (where the site was the same) by 0.04 eV (2.1%), and more held layers by 0.06 eV (3.0%), where the percentages are of those energies' mean size. The clean slab has no moment in rev-vdW-DF2, but r²SCAN+rVV10 has a magnetic state that is 3 meV an atom lower, which isn't used.", "method": "Plane-wave PAW DFT in our DFT code. rev-vdW-DF2 made the structures and vibrations, from starts that learned potentials proposed, and r²SCAN+rVV10, optB88-vdW and RPBE are single points on those structures. optB88-vdW is close kin to rev-vdW-DF2, so their agreement shows little. RPBE has no dispersion, so it binds large fragments too weakly, to the slab and to each other. A star marks what is adsorbed. Energies are electronic, with no zero-point energy unless they say so. PET-MAD ran with D3 dispersion. The slab is Rh64, with its lowest 32 atoms held, in a cell of 1.01 nm² by 22.5 Å, with a dipole correction. Its k-mesh is 2×2 shifted for structures and 3×3 shifted for energies, which are extrapolated from a Gaussian smearing of 0.2 eV. Each energy had a search for lower electronic states. rev-vdW-DF2's also tested for a magnet, and the other methods have spin only where it found one. In a bond or a structure the slab's atoms are marked (s) and the layer's (l), and z is from the slab's highest atom under the layer alone. Atoms count as bonded within 1.22 times the sum of their covalent radii plus 0.1 Å, and hollows of different stacking aren't told apart. Wavenumbers are with the slab held still, so by the reduced mass the stretch of a bond to one of its atoms is too low, by up to about half where that atom is much the lighter. The layer is held still too, so the stretch of a heavy atom's bond to one of its light atoms can be several times too low. The layer's copies are spectators, and whatever the equation names is added to them. Every structure has that same count, which stay whole on the slab but are arranged anew, and its energy is taken against the layer alone, as its own search arranged it, which needn't be the lowest way. What is added can squeeze the spectators into the rest of a small cell, which can cost more than on a wide face at this coverage. Only a metal atom that is added, bare or in a complex, may bond to spectators, and not if one of its ligands is their like. Any other bond to one counts as another species, and so as another step. Whether such a layer would form, or last at a process's temperature, isn't tested here. Each reactant and product is at its lowest found, in a cell of its own with the whole layer.", "the_layer_alone_in_rev-vdW-DF2": {"copies_by_their_bonds": {"C to 3 Rh": 5}}, "search": "The learned potential PET-MAD began 18 scans and 40 guesses with the bonds half made, tried tops in 80 further arrangements of the spectators, and refined the lowest. DFT tried 3 of its lowest paths, and a lower one may exist. Moves between sites, of the spectators too, are taken to be faster than the step.", "known_errors": ["Against 15 barriers of small molecules on Ru, Rh, Ir and NiAl, derived from measurements (three are those of functionals that match molecular beams, one of them RPBE), the mean absolute error was 0.41 eV (46% of the mean size) in rev-vdW-DF2, 0.50 (55%) in r²SCAN+rVV10, 0.35 (39%) in optB88-vdW and 0.16 (18%) in RPBE. On average rev-vdW-DF2 put the 7 from the gas 0.56 eV (77%) too low, the 5 splittings on the surface 0.29 eV (31%) too low and the 3 recombinations 0.28 eV (22%) too high. In rev-vdW-DF2, 29 differences between them of over 0.2 eV (0.87 on average) were 58% off, and 86% had the right sign. So rev-vdW-DF2 missed our pass mark (0.2 eV and 25%, with differences under 50% off and 85% right in sign). RPBE met it. Trends between faces are barely tested. No measured case had a halogen, a precursor or a large ligand, or was on Mo or a silicide.", "That check is of clean faces. Among spectators only two values were checked, water's binding among O on Ru and CO's barrier to burning among O on Rh (with 0.44 of a layer, against the measured 0.5), and the mean absolute error was 0.18 eV (20% of the mean size) in rev-vdW-DF2, 0.33 (37%) in r²SCAN+rVV10, 0.18 (21%) in optB88-vdW and 0.27 (30%) in RPBE. These are too few for a pass.", "A lower arrangement may exist. A fragment that is no step's reactant has seldom had such a start.", "Of 161 random states and tops on covered faces, a search twice as long from another seed found one lower by over 0.1 eV for 29 (18%), by 1.12 eV at most, and only a higher one for 25. It found one for 1 of the 2 that had none.", "In 14 random cases with no spin in the narrower cells, VASP's r²SCAN+rVV10 gave the saddles' heights over their two ends within 0.008 eV of this program's on average (1.0% of their mean size), and 0.04 eV at worst."], "outcome": "The top is a saddle that was converged on DFT's forces, with a negative curvature along its mode. DFT relaxations from its two sides gave the structures before and after it. Those could stop at 0.05 eV/Å, so either may be a shelf and no true minimum.", "top_above_the_reactants_eV": {"covered": {"rev-vdW-DF2": 1.94, "r²SCAN+rVV10": 1.91, "optB88-vdW": 2.11, "RPBE": 2.17, "range": "0.26 eV, 13% of their mean size (0.20 eV without RPBE)"}, "clean": {"rev-vdW-DF2": 1.4, "r²SCAN+rVV10": 1.47, "optB88-vdW": 1.52, "RPBE": 1.51}}, "top_above_the_products_eV": {"covered": {"rev-vdW-DF2": 1.91, "r²SCAN+rVV10": 2.07, "optB88-vdW": 1.93, "RPBE": 1.89, "range": "0.18 eV, 9% of their mean size (0.16 eV without RPBE)"}, "clean": {"rev-vdW-DF2": 1.88, "r²SCAN+rVV10": 2.05, "optB88-vdW": 1.87, "RPBE": 1.81}}, "reaction_energy_eV": {"covered": {"rev-vdW-DF2": 0.03, "r²SCAN+rVV10": -0.16, "optB88-vdW": 0.18, "RPBE": 0.28, "range": "0.44 eV, 271% of their mean size (0.34 eV without RPBE)", "signs": "differ"}, "clean": {"rev-vdW-DF2": -0.47, "r²SCAN+rVV10": -0.58, "optB88-vdW": -0.36, "RPBE": -0.3}}, "rise_of_the_top_from_the_clean_face_eV": {"rev-vdW-DF2": 0.36, "r²SCAN+rVV10": 0.39, "optB88-vdW": 0.37, "RPBE": 0.54, "range": "0.18 eV, 43% of their mean size (0.03 eV without RPBE)", "signs": "agree"}, "rates": {"about": "By transition-state theory, at kT/h over the highest in free energy of the top and the two sides, with no tunnelling, diffusion or count of equivalent paths. Where two fragments meet, a constant is per site, and is to be multiplied by both coverages. The adsorbate's atoms vibrate harmonically on a rigid slab, with imaginary modes and those under 50 cm⁻¹ raised to that, which understates the entropy of what is loosely bound. They leave out the layer's own vibrations and the entropy of its arrangements.", "°C": [200, 300, 400], "forward": {"rev-vdW-DF2_zero_point_change_to_the_top_eV": -0.05, "rev-vdW-DF2_prefactor_over_the_top_at_300_°C_per_s": "6.2e+11", "log10_rate_constant_per_s": {"rev-vdW-DF2": [-8.4, -4.9, -2.4], "r²SCAN+rVV10": [-8.0, -4.6, -2.2], "optB88-vdW": [-10.2, -6.4, -3.7], "RPBE": [-10.8, -6.9, -4.1], "range": [2.8, 2.3, 1.9], "range_without_RPBE": [2.2, 1.8, 1.5]}}, "backward": {"rev-vdW-DF2_zero_point_change_to_the_top_eV": -0.06, "rev-vdW-DF2_prefactor_over_the_top_at_300_°C_per_s": "1.7e+13", "log10_rate_constant_per_s": {"rev-vdW-DF2": [-6.6, -3.1, -0.6], "r²SCAN+rVV10": [-8.3, -4.5, -1.8], "optB88-vdW": [-6.8, -3.3, -0.8], "RPBE": [-6.4, -2.9, -0.4], "range": [1.9, 1.6, 1.4], "range_without_RPBE": [1.7, 1.4, 1.2]}}}, "in_rev-vdW-DF2": {"apart": {"CN*": "C to 3 Rh", "C*": "C to 3 Rh", "N*": "N to 3 Rh"}, "along_the_path": {"before": {"eV_against_the_top_on_the_structures_mesh": -1.87, "parting_C1–N2_Å": 1.2, "bonded": "C to 3 Rh"}, "top": {"eV_against_the_top_on_the_structures_mesh": 0.0, "parting_C1–N2_Å": 1.9, "bonded": "C to 3 Rh; N to 3 Rh"}, "after": {"eV_against_the_top_on_the_structures_mesh": -0.11, "parting_C1–N2_Å": 2.24, "bonded": "C to 3 Rh; N to 3 Rh"}}, "at_the_top": {"bonds_to_the_slab_Å": {"C1–Rh(s)": [1.89, 1.94, 1.95], "N2–Rh(s)": [1.89, 2.07, 2.08]}, "bader_charge_e": -0.91, "bader_charges_e": {"C1": -0.28, "N2": -0.63}, "work_function_eV": {"the_layer_alone": 3.92, "with_it": 4.02}, "wavenumbers_cm-1": "238i 235 374 442 491 546", "to_the_nearest_spectators_Å": ["N2–H(l) 3.10", "C1–C(l) 3.14", "C1–H(l) 3.55"], "structure_Å": "C1 0.00 0.00 1.04; N2 0.01 -1.90 1.19; Rh(s) -1.37 -0.90 -0.01; Rh(s) 0.04 1.55 -0.03; Rh(s) 1.36 -0.89 -0.02; Rh(s) 0.06 -3.27 -0.11; H(l) -1.55 -3.97 2.89; C(l) 0.01 3.13 1.24; H(l) 2.92 0.29 3.03"}}, "doubts": ["Some of these results are doubtful; see the notes after them."], "notes_on_the_results": {"doubts": ["In rev-vdW-DF2 the minimum just after the top is shallow, and lies about 1.81 eV above the products' own states. The way on from there wasn't followed, so the barrier may be too low."]}, "run_times": ["a search for a fragment's layers with the learned potential PET-MAD (124 atoms): 2,012 s on 16 vCPUs (AMD EPYC).", "anneals by molecular dynamics, and relaxations with a learned potential, and not DFT (89 atoms): 124 s on one shared H100.", "relaxations with a learned potential, and not DFT (89 atoms): 1 s on one shared H100.", "rev-vdW-DF2 relaxation of a slab in our DFT code, 4 runs (89 atoms): 38 to 70 s each on 16 vCPUs (AMD EPYC).", "rev-vdW-DF2 single point on a slab in our DFT code, with a search for lower electronic states, 3 runs (89 to 91 atoms): 80 to 474 s each on 16 vCPUs (AMD EPYC, Intel Xeon).", "a search for a fragment's poses with the learned potential PET-MAD (66 atoms): 127 s on 16 vCPUs (AMD EPYC).", "a search for a step's saddles with the learned potential PET-MAD, 2 runs (66 to 91 atoms): 476 to 1,231 s each on 16 vCPUs (AMD EPYC).", "a search for a fragment's poses among spectators with the learned potential PET-MAD (91 atoms): 303 s on 16 vCPUs (Intel Xeon).", "rev-vdW-DF2 search for a saddle and its ends in our DFT code, with the learned potential PET-MAD choosing the steps (91 atoms): 1,254 s on 16 vCPUs (Intel Xeon).", "r²SCAN+rVV10 single point on a slab in our DFT code, with a search for lower electronic states, 2 runs (89 to 91 atoms): 199 to 268 s each on 16 vCPUs (AMD EPYC, Intel Xeon).", "optB88-vdW single point on a slab in our DFT code, with a search for lower electronic states, 2 runs (89 to 91 atoms): 45 to 56 s each on 16 vCPUs (AMD EPYC).", "RPBE single point on a slab in our DFT code, with a search for lower electronic states, 2 runs (89 to 91 atoms): 33 to 49 s each on 16 vCPUs (AMD EPYC, Intel Xeon).", "rev-vdW-DF2 force constants of an adsorbate by finite differences in our DFT code (91 atoms): 418 s on 16 vCPUs (Intel Xeon)."]}